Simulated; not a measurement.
{"formula": "IrInGe", "space_group": "Pnma", "property": "orbital make-up of the electronic states", "method": {"name": "r²SCAN, with Löwdin's projections of the states", "program": "our DFT code", "known_error": "In our tests on 61 crystals, our DFT code and VASP agreed within 0.05 eV on a centre and 1 point on a share nine times in ten, but another choice of orbitals often changes a share by 10 to 60% of itself, and typically moves a centre by 0.1 eV, or by 0.3 for an early metal's d and 0.7 for a metal's p."}, "notes": ["Our DFT code projects the states on free atoms' orbitals, made orthogonal by Löwdin's method, and our own script averages over energy, so counts and shares are approximate.", "A shell's centre is the mean energy of the middle 80% of its filled states, over all its element's atoms, and its marks are the means around their 10% and 90% points. Its count includes its share of the bonds, so a formally empty shell has one too.", "Energies are from the Fermi level, and states are counted down to −12 eV, or −17 for In 5s, In 5p, Ge 4s and Ge 4p. A shell may have gaps between its marks, so its centre is a mean and needn't be a level. Weight in a distant band can pull a mark far out, and the centre too.", "Densities of states are of both spins, and are converged to about 5%, except beside narrow peaks and in dips. Those at the Fermi level are averaged over about 0.1 eV, so beside a steep edge they take in its tail.", "The rest of the states lies in shells that aren't named, such as most elements' outer s, or in no orbital, as between the atoms. Most metals' empty p shells aren't projected on, so their neighbours' counts and shares take in part of that weight.", "These states are calculated without spin–orbit coupling, which would split In 5p and Ir 5d."], "caution": "The crystal's structure or ground state is in some doubt; see the notes after the results.", "values": {"filled_shells": {"Ir 5d": {"electrons_per_atom": 8.1, "centre_eV": -3.27, "lower_mark_eV": -5.6, "upper_mark_eV": -1.4}, "In 5s": {"electrons_per_atom": 1.1, "centre_eV": -6.09, "lower_mark_eV": -9.7, "upper_mark_eV": -1.8}, "In 5p": {"electrons_per_atom": 1.9, "centre_eV": -4.54, "lower_mark_eV": -10.5, "upper_mark_eV": -1.0}, "Ge 4s": {"electrons_per_atom": 1.4, "centre_eV": -9.35, "lower_mark_eV": -12.0, "upper_mark_eV": -3.6}, "Ge 4p": {"electrons_per_atom": 2.6, "centre_eV": -4.64, "lower_mark_eV": -8.6, "upper_mark_eV": -1.3}}, "states_at_the_fermi_level_per_eV_per_atom": 0.42, "mean_states_per_eV_per_atom_in_ranges_from_the_fermi_level": {"−1.5 to 0 eV": 0.39, "−0.3 to 0 eV": 0.4, "0 to 0.3 eV": 0.4, "0 to 1.5 eV": 0.37}, "shares_at_the_fermi_level_percent": {"Ir 5d": 40, "Ge 4p": 18, "In 5p": 16, "Ge 4s": 9, "In 5s": 9, "the rest": 9}, "states_at_the_fermi_level_per_eV_per_atom_of_its_element": {"Ir 5d": 0.5, "In 5s": 0.11, "In 5p": 0.2, "Ge 4s": 0.11, "Ge 4p": 0.23}}, "structure": {"cell": {"a": 6.739, "b": 3.814, "c": 8.139}, "sites": [["Ir", "4c", 0.2227, 0.25, 0.1376], ["In", "4c", 0.4613, 0.25, 0.8426], ["Ge", "4c", 0.3567, 0.25, 0.4403]], "relaxed_in": "r²SCAN", "starting_structure": "a calculated one from the Alexandria database"}, "ground_state": {"method": "r²SCAN", "program": "our DFT code", "energy_above_hull_meV_per_atom": 56, "magnetic_order": "none"}, "notes_on_the_results": {"notes": ["Within 1.5 eV of the Fermi level the density of states, per eV and atom and averaged over about 0.1 eV, is highest (0.60) at the lower end of that range. Within 1.5 eV of the Fermi level it is lowest (0.23) at the upper end of that range.", "The remaining notes are on the crystal's structure and ground state.", "Another structure of this formula, one built by analogy with a form of PtInGe, in space group P4/nmm, lies 26 meV per atom below the crystal."]}, "run_times": {"this_property": ["Our DFT code, r²SCAN single point with density of states (12 atoms, 270 k-points, 1,360-point k-mesh for the density of states): 85 s on 16 vCPUs (Intel Xeon)."]}}